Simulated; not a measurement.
{"formula": "Y5Co2B6", "space_group": "R-3m", "property": "relaxed structure and formation energy", "method": {"name": "r²SCAN", "program": "dft", "known_error": "On alloys and other crystals with few anions or none in our tests, it missed measured formation enthalpies by 0.05 eV per atom and volumes by 1.5% on average. Its competing phases and elements may have used any of our builds. Put on one zero, their energies agreed within 0.13 meV per atom in nine of ten, but about one magnetic run in fifty ended in another state."}, "notes": ["A learned potential took the relaxation's first steps, and DFT finished it. No distortion of lower symmetry was looked for, except any that an order of spins or orbitals brings, so the crystal may be unstable against one.", "The hull is built from a list of measured and predicted phases of these elements, in the same method. Most of those were relaxed by a learned potential and then loosely by DFT, which in a few left the potential's cell as it was.", "In our tests the cohesive energies of 22 transition metals missed by 0.4 eV per atom on average, and a compound carries its elements' errors in proportion.", "The states at the Fermi level are averaged over about 0.1 eV.", "A label such as Y1 counts that element's sites, in the structure's order.", "The formation energy is relative to hcp Y (ferromagnetic in r²SCAN, unlike the real metal; the moments lower that metal by about 40 meV per Y atom), ferromagnetic fcc Co (lower in r²SCAN than its usual form) and α-rhombohedral B.", "Our list of phases has no other structure of this formula, so none was compared.", "r²SCAN puts the magnetic metals Cr, Fe and Co too low in energy beside many of their compounds, so one that has been made can seem unstable, most of all where that element is among its competing phases. In our tests, the formation energies of CoSb, Co₂P, Zr₂Co, HfCo₂, FeGe, FeSi and Cr₃Si lay about 0.1 to 0.2 eV per atom above measured ones, but those of Pt's alloys with Cr or Fe (CrPt₃, FePt, FePt₃ and Fe₃Pt) lay about as far below."], "structure": {"cell": {"a": 5.396, "c": 23.345}, "sites": [["Y", "3a", 0, 0, 0], ["Y", "6c", 0, 0, 0.2512], ["Y", "6c", 0, 0, 0.4164], ["Co", "6c", 0, 0, 0.1207], ["B", "18g", 0.332, 0, 0.5]], "relaxed_in": "r²SCAN", "before_relaxation": {"source": "a calculated one, made by putting other elements into a structure from the Materials Project or the Crystallography Open Database and relaxing it with the learned potential PET-OMat", "space_group": "R-3m", "cell": {"a": 5.408, "c": 23.467}, "sites": [["Y", "3a", 0, 0, 0], ["Y", "6c", 0, 0, 0.2502], ["Y", "6c", 0, 0, 0.4181], ["Co", "6c", 0, 0, 0.1194], ["B", "18g", 0.332, 0, 0.5]]}}, "values": {"formation_energy_eV_per_atom": -0.52, "energy_above_hull_meV_per_atom": 0, "cohesive_energy_eV_per_atom": 5.69, "band_gap_eV": 0.0, "states_at_fermi_level_per_eV_per_atom": 0.35, "unenhanced_sommerfeld_coefficient_mJ_per_K2_per_mol_of_atoms": 0.83, "density_g_per_cm3": 5.31, "volume_Å3_per_atom": 15.1, "magnetic_order": "none", "dimensions_of_bonding": 3, "is_polar": false, "nearest_neighbours_Å": {"B–B": 1.79, "Co–B": 2.1, "Y–B": 2.65, "Y–Co": 2.82}, "neighbours": {"Y1": "2 Co at 2.82 Å (180° apart) and 12 Y (6 at 3.66 and 6 at 3.67 Å)", "Y2": "6 B at 2.67 Å, 4 Co (1 at 3.05 and 3 at 3.24 Å) and 6 Y (3 at 3.12 and 3 at 3.66 Å)", "Y3": "6 B at 2.65 Å, 6 Y (3 at 3.12 and 3 at 3.67 Å) and 3 Co at 3.24 Å", "Co": "6 B at 2.10 Å and 8 Y (1 at 2.82, 1 at 3.05 and 6 at 3.24 Å)", "B": "3 B (2 at 1.79 and 1 at 1.81 Å), 2 Co at 2.10 Å and 4 Y (2 at 2.65 and 2 at 2.67 Å)"}, "shortest_distances_of_other_pairs_Å": {"Co–Co": 3.78}, "lowest_mixture_of_other_formulas": [{"formula": "YB2", "space_group": "P6/mmm", "share_of_atoms": 0.462, "formation_energy_eV_per_atom": -0.629, "structure_is_from": "the Materials Project"}, {"formula": "YCoB", "space_group": "P4/nmm", "share_of_atoms": 0.462, "formation_energy_eV_per_atom": -0.463, "structure_is_from": "Alexandria"}, {"formula": "Y", "share_of_atoms": 0.077}], "energy_above_that_mixture_meV_per_atom": -16}, "notes_on_the_results": {"notes": ["The relaxed crystal is itself among the listed phases, one built by analogy with a form of Dy₅Co₂B₆.", "No lower state came from starting with parallel or opposed spins."]}, "run_times": {"relaxation_and_ground_state": ["The learned potential PET-OMat, first guess at the structure, which DFT may not use (13 atoms): 7 s on 4 vCPUs (Intel Xeon).", "r²SCAN single point, 4 runs (13 atoms, spin-polarised): from 6 s (49 k-points) to 20 s (256 k-points, light settings) on 4 vCPUs, summing to 58 s.", "r²SCAN single point, 6 runs: from 6 s (13 atoms, 256 k-points, spin-polarised, light settings) to 20 s (26 atoms, 128 k-points, spin-polarised, light settings) on 16 vCPUs (AMD EPYC), summing to 71 s.", "r²SCAN single point (26 atoms, 128 k-points, spin-polarised, light settings): 3 s on one H100 GPU.", "r²SCAN relaxation (13 atoms, 196 k-points, 5 steps): 13 s on 4 vCPUs (Intel Xeon 6975P-C).", "r²SCAN single point with band energies (13 atoms, 256 k-points, bands at 150 k-points): 3 s on one H100 GPU.", "Together these used 24 vCPU-minutes and 6 s of an H100."]}}